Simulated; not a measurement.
{"formula": "LiCuScF6", "space_group": "P4_2nm", "property": "relaxed structure and formation energy", "method": {"name": "r²SCAN+U (U = 3 eV on Cu)", "program": "dft", "known_error": "On oxides, oxysalts and halides of mono- and divalent Cu in our tests, each left out of the fit of its elements' energies, it missed measured formation enthalpies by 0.02 eV per atom on average. Its competing phases and elements may have used any of our builds. Put on one zero, their energies agreed within 0.13 meV per atom in nine of ten, but about one magnetic run in fifty ended in another state."}, "notes": ["A learned potential took the relaxation's first steps, and DFT finished it. No distortion of lower symmetry was looked for, except any that an order of spins or orbitals brings, so the crystal may be unstable against one.", "The hull is built from a list of measured and predicted phases of these elements, in the same method. Most of those were relaxed by a learned potential and then loosely by DFT, which in a few left the potential's cell as it was.", "The energies of the metals with a U, and of O₂, F₂ and Cl₂, each have a shift that is fitted to measured formation enthalpies.", "A label such as F1 counts that element's sites, in the structure's order.", "The formation energy is relative to bcc Li, Cu's fitted energy, hcp Sc (ferromagnetic in r²SCAN, unlike the real metal; the moments lower that metal by about 40 meV per Sc atom) and F₂'s fitted energy.", "Our list of phases has no other structure of this formula, so none was compared.", "Its gap is called direct or indirect in the zone of the magnetic cell, which is twice as large as the crystal's primitive cell and folds its bands.", "In our tests on five chlorides and bromides, the gap in r²SCAN with a U was up to 1.5 eV too narrow. We have tested no fluoride, whose gap may be several eV too narrow.", "r²SCAN+U can choose the wrong magnetic order, or give one to a crystal that really has none."], "caution": "Some of these results are doubtful; see the notes after them.", "values": {"formation_energy_eV_per_atom": -3.216, "energy_above_hull_meV_per_atom": 22, "band_gap_eV": 2.91, "gap_is_direct": false, "least_direct_gap_eV": 2.93, "density_g_per_cm3": 3.7, "volume_Å3_per_atom": 11.43, "magnetic_order": "antiferromagnetic", "kind_of_order_is_decided_in_this_method": true, "net_moment_μB_per_formula_unit": 0.0, "dimensions_of_bonding": 3, "is_polar": true, "nearest_neighbours_Å": {"Cu–F": 1.92, "Li–F": 1.98, "Sc–F": 1.99}, "neighbours": {"Li": "6 F (2 at 1.98, 2 at 1.99 and 2 at 2.17 Å) [LiF₆ octahedron, angles 78 to 100°]", "Cu": "6 F (2 at 1.92, 2 at 2.06 and 2 at 2.10 Å) [CuF₆ octahedron, angles 78 to 102°]", "Sc": "6 F (2 at 1.99, 2 at 2.01 and 2 at 2.07 Å) [ScF₆ octahedron, angles 82 to 98°]", "F1": "1 Li at 1.98 Å, 1 Sc at 2.01 Å and 1 Cu at 2.10 Å", "F2": "1 Sc at 1.99 Å, 1 Li at 1.99 Å and 1 Cu at 2.06 Å", "F3": "1 Cu at 1.92 Å, 1 Sc at 2.07 Å and 1 Li at 2.17 Å"}, "shortest_distances_of_other_pairs_Å": {"Li–Cu": 3.1, "Cu–Sc": 3.15, "Li–Sc": 3.23}, "lowest_mixture_of_other_formulas": [{"formula": "LiScF4", "space_group": "I4_1/a", "share_of_atoms": 0.667, "formation_energy_eV_per_atom": -3.918, "structure_is_from": "the Materials Project"}, {"formula": "CuF2", "space_group": "P2_1/c", "share_of_atoms": 0.333, "formation_energy_eV_per_atom": -1.878, "structure_is_from": "the Materials Project"}], "energy_above_that_mixture_meV_per_atom": 22}, "structure": {"cell": {"a": 4.659, "c": 9.481}, "sites": [["Li", "2a", 0, 0, 0], ["Cu", "2a", 0, 0, 0.3266], ["Sc", "2a", 0, 0, 0.659], ["F", "4c", 0.2, 0.2, 0.4985], ["F", "4c", 0.198, 0.198, 0.1591], ["F", "4c", 0.2085, 0.2085, 0.8224]], "relaxed_in": "r²SCAN+U (U = 3 eV on Cu)", "before_relaxation": {"source": "a calculated one from the Alexandria database", "space_group": "P4_2nm", "cell": {"a": 4.773, "c": 9.46}, "sites": [["Li", "2a", 0, 0, 0], ["Cu", "2a", 0, 0, 0.3294], ["Sc", "2a", 0, 0, 0.6641], ["F", "4c", 0.196, 0.196, 0.4996], ["F", "4c", 0.1985, 0.1985, 0.1651], ["F", "4c", 0.2004, 0.2004, 0.8267]]}}, "notes_on_the_results": {"notes": ["The lowest orders that were compared lie within 1 meV per magnetic atom of each other, so in this method the crystal would order only below about 10 K, if at all, unless other pairs of spins couple more strongly.", "Through its 6 F, Li shares edges with 1 Cu and 1 Sc, and corners with 4 Cu and 4 Sc. Through its 6 F, Cu shares edges with 1 Li and 1 Sc, and corners with 4 Li and 4 Sc. Through its 6 F, Sc shares edges with 1 Li and 1 Cu, and corners with 4 Li and 4 Cu.", "Occupations of the d shells' natural orbitals, out of 1 for each spin, with U = 3 eV on Cu: Cu, majority 1.00 × 2, 0.99 × 3 and minority 1.00 × 3, 0.99, 0.17.", "The electrons with a U may settle in several states, and this is the lowest that a search found in this cell."]}, "run_times": {"relaxation_and_ground_state": ["The learned potential PET-MAD, first guess at the structure, which DFT may not use (18 atoms): 13 s on 4 vCPUs (Intel Xeon).", "r²SCAN+U single point, 14 runs: from 11 s (18 atoms, 36 k-points, light settings) to 69 s (36 atoms, 3×3×3 k-mesh, spin-polarised, light settings) on 4 vCPUs, summing to 9.1 min.", "r²SCAN+U single point, 4 runs (spin-polarised): from 26 s (36 atoms, 3×3×3 k-mesh, light settings) to 2.7 min (36 atoms, 96 k-points) on 16 vCPUs (Intel Xeon), summing to 4.1 min.", "r²SCAN+U search for the lowest filling of the orbitals, 2 runs (spin-polarised, light settings): 31 s (36 atoms, 8 k-points) and 2.6 min (18 atoms, 18 k-points) on 4 vCPUs (Intel Xeon).", "r²SCAN+U relaxation (18 atoms, 75 k-points, spin-polarised, 7 steps): 16 s on 16 vCPUs (Intel Xeon).", "r²SCAN+U single point with band energies, 2 runs (36 atoms, 96 k-points, spin-polarised): 2.2 min (bands at 48 k-points) and 3.5 min (bands at 71 k-points) on 16 vCPUs (Intel Xeon).", "Together these used 3.5 vCPU-hours."]}}